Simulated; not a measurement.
{"formula": "Nb5CrRu10B4", "space_group": "P4/m", "property": "orbital make-up of the electronic states", "method": {"name": "r²SCAN, with Löwdin's projections of the states", "program": "our DFT code", "known_error": "In our tests on 61 crystals, our DFT code and VASP agreed within 0.05 eV on a centre and 1 point on a share nine times in ten, but another choice of orbitals often changes a share by 10 to 60% of itself, and typically moves a centre by 0.1 eV, or by 0.3 for an early metal's d and 0.7 for a metal's p."}, "notes": ["Our DFT code projects the states on free atoms' orbitals, made orthogonal by Löwdin's method, and our own script averages over energy, so counts and shares are approximate.", "A shell's centre is the mean energy of the middle 80% of its filled states, over all its element's atoms, and its marks are the means around their 10% and 90% points. Its count includes its share of the bonds, so a formally empty shell has one too.", "Energies are from the Fermi level, and states are counted down to −12 eV, or −17 for Nb 4d, Cr 3d and B 2p. A shell may have gaps between its marks, so its centre is a mean and needn't be a level. Weight in a distant band can pull a mark far out, and the centre too.", "Densities of states are of both spins, and are converged to about 5%, except beside narrow peaks and in dips. Those at the Fermi level are averaged over about 0.1 eV, so beside a steep edge they take in its tail.", "The rest of the states lies in shells that aren't named, such as most elements' outer s, or in no orbital, as between the atoms. Most metals' empty p shells aren't projected on, so their neighbours' counts and shares take in part of that weight.", "The remaining notes are on the crystal's structure and ground state.", "r²SCAN can give a metal moments that are too large, or that the real one lacks, and can choose the wrong order."], "caution": "The crystal's structure or ground state is in some doubt; see the notes after the results.", "values": {"filled_shells": {"Nb 4d": {"electrons_per_atom": 4.0, "centre_eV": -3.01, "lower_mark_eV": -5.5, "upper_mark_eV": -0.8}, "Cr 3d": {"electrons_per_atom": 4.9, "centre_eV": -2.22, "lower_mark_eV": -4.4, "upper_mark_eV": -0.4}, "Ru 4d": {"electrons_per_atom": 7.2, "centre_eV": -3.2, "lower_mark_eV": -5.8, "upper_mark_eV": -1.1}, "B 2p": {"electrons_per_atom": 2.4, "centre_eV": -4.64, "lower_mark_eV": -6.5, "upper_mark_eV": -1.6}}, "states_at_the_fermi_level_per_eV_per_atom": 0.3, "mean_states_per_eV_per_atom_in_ranges_from_the_fermi_level": {"−1.5 to 0 eV": 0.68, "−0.3 to 0 eV": 0.36, "0 to 0.3 eV": 0.26, "0 to 1.5 eV": 0.72}, "shares_at_the_fermi_level_percent": {"Ru 4d": 39, "Nb 4d": 33, "Cr 3d": 17, "B 2p": 4, "the rest": 7}, "states_at_the_fermi_level_per_eV_per_atom_of_its_element": {"Nb 4d": 0.4, "Cr 3d": 1.01, "Ru 4d": 0.24, "B 2p": 0.061}}, "structure": {"cell": {"a": 9.34, "c": 2.982}, "sites": [["Nb", "1a", 0, 0, 0], ["Nb", "4j", 0.1795, 0.3258, 0], ["Cr", "1c", 0.5, 0.5, 0], ["Ru", "2f", 0, 0.5, 0.5], ["Ru", "4k", 0.0725, 0.7808, 0.5], ["Ru", "4k", 0.2854, 0.5691, 0.5], ["B", "4j", 0.1262, 0.6188, 0]], "relaxed_in": "r²SCAN", "starting_structure": "a calculated one from the Materials Project"}, "ground_state": {"method": "r²SCAN", "program": "our DFT code", "energy_above_hull_meV_per_atom": 0, "magnetic_order": "antiferromagnetic", "kind_of_order_is_decided_in_this_method": false}, "notes_on_the_results": {"notes": ["Within 1.5 eV of the Fermi level the density of states, per eV and atom and averaged over about 0.1 eV, is highest (1.17) at +1.30 eV. Within 1.5 eV of the Fermi level it is lowest (0.22) at +0.25 eV.", "The remaining notes are on the crystal's structure and ground state.", "The magnetic order is undecided, since the lowest states are too close to rank with confidence."]}, "run_times": {"this_property": ["Our DFT code, r²SCAN single point with density of states (40 atoms, 108 k-points, 550-point k-mesh for the density of states, spin-polarised): 3.2 min on 16 vCPUs (AMD EPYC)."]}}